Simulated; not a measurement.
{"formula": "Nb2Cr3Ir", "space_group": "P6_3/mmc", "property": "plasma frequency and Fermi velocity", "method": {"name": "r²SCAN", "program": "The DFT code and BoltzTraP2 26.3.1", "known_error": "In our tests on 28 metals, its plasma frequencies missed the measured ones by 13% in the median and were mostly too high, most of all in the magnets Fe and FeSn, at 1.7 and 2.6 times the measured."}, "notes": ["BoltzTraP2 interpolated the bands from 1353 irreducible k-points. The sums over the Fermi surface are at 300 K, without spin–orbit coupling. The plasma frequency is Drude's, unscreened. All electrons are taken to have one mean free path λ, which isn't calculated. Correlations that make electrons heavier are left out.", "These are the figures of the magnetic order that is given, and can change much with that order.", "The remaining notes are on the crystal's structure and ground state.", "r²SCAN puts the magnetic metals Cr, Fe and Co too low in energy beside many of their compounds, so one that has been made can seem unstable, most of all where that element is among its competing phases.", "A non-collinear magnetic order, of which none was calculated, may be lower.", "r²SCAN can give a metal moments that are too large, or that the real one lacks, and can choose the wrong order."], "caution": "The crystal's structure or ground state is in some doubt; see the notes after the results.", "structure": {"cell": {"a": 4.94, "c": 8.312}, "sites": [["Nb", "4f", "1/3", "2/3", 0.0675], ["Cr", "6h", 0.8253, 0.6506, 0.25], ["Ir", "2a", 0, 0, 0]], "relaxed_in": "r²SCAN", "starting_structure": "a calculated one from the Alexandria database"}, "values": {"plasma_frequency_eV": 1.47, "rms_fermi_velocity_1e5_m_per_s": 1.34, "resistivity_times_mean_free_path_1e-16_ohm_m2": 33.0, "lowest_plasma_frequency_eV": 1.43, "highest_plasma_frequency_eV": 1.5, "resistivity_times_mean_free_path_along_best_axis_1e-16_ohm_m2": 32.2, "resistivity_times_mean_free_path_along_worst_axis_1e-16_ohm_m2": 33.3}, "ground_state": {"method": "r²SCAN", "program": "dft", "energy_above_hull_meV_per_atom": 155, "magnetic_order": "antiferromagnetic"}, "notes_on_the_results": {"notes": ["The plasma frequency is 1.50 eV in the ab plane and 1.43 along c, with a root mean square of 1.47. On their own k-mesh, these sums have 0.68 states per eV and atom at the Fermi level.", "The resistivity times λ is 33.3 × 10⁻¹⁶ Ω m² in the ab plane and 32.2 along c, with a harmonic mean of 33.0.", "The remaining notes are on the crystal's structure and ground state.", "In its magnetic order, a distortion strains the crystal by up to 2.2% and shifts atoms by up to 0.05 Å, which is averaged out in the structure that is given."]}, "run_times": {"this_property": ["r²SCAN single point with band energies, 9 runs (12 atoms, 600 k-points, spin-polarised): from 41 s (bands at 93 k-points) to 98 s (bands at 524 k-points) on 16 vCPUs (AMD EPYC), summing to 11 min.", "BoltzTraP2, band interpolation and Boltzmann transport, 4 runs (12 atoms, 18 bands): from 6 s (200 irreducible k-points) to 13 s (1,353 irreducible k-points) on 4 vCPUs (AMD EPYC), summing to 33 s.", "Together these used 3.0 vCPU-hours."]}}